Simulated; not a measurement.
{"formula": "RbTiO(PO4)", "space_group": "Pna2_1", "property": "the elastic constants, and the bulk, shear and Young's moduli", "method": {"name": "small strains, starting from the crystal as relaxed in PBE+D3", "program": "our DFT code", "run_in": "PBE+D3", "as_run": ["Our DFT code strained the relaxed crystal, in PBE+D3."], "in_general": "The cell is strained slightly along each independent direction, its atoms are relaxed, and the elastic constants are read from the stresses, in the ground state's own method and magnetic order. The moduli are Hill's means for a dense polycrystal at 0 K. They say how a perfect crystal gives at first, and nothing of when it yields or breaks. Our DFT code, VASP or ABINIT gives the forces and stresses, and our own scripts fit the constants to them. Outside our DFT code they also relax the atoms, and they correct VASP's stress for its cutoff."}, "notes": ["Our DFT code strained the relaxed crystal, in PBE+D3."], "values": {"bulk_modulus_in_GPa": 83, "shear_modulus_in_GPa": 51, "Young's_modulus_in_GPa": 126}, "structure": {"cell": {"a": 13.021, "b": 6.542, "c": 10.58}, "sites": [["Rb", "4a", 0.1063, 0.191, 0], ["Rb", "4a", 0.1148, 0.7837, 0.2484], ["Ti", "4a", 0.1286, 0.4991, 0.572], ["Ti", "4a", 0.2466, 0.7628, 0.8214], ["P", "4a", 0.0005, 0.3334, 0.3166], ["P", "4a", 0.1798, 0.0034, 0.5643], ["O", "4a", 0.0131, 0.4805, 0.4288], ["O", "4a", 0.0134, 0.5399, 0.6928], ["O", "4a", 0.095, 0.8068, 0.8383], ["O", "4a", 0.098, 0.2001, 0.2961], ["O", "4a", 0.1122, 0.1926, 0.5936], ["O", "4a", 0.1134, 0.8138, 0.5333], ["O", "4a", 0.2206, 0.4594, 0.4347], ["O", "4a", 0.2227, 0.5505, 0.6879], ["O", "4a", 0.2486, 0.4607, 0.1788], ["O", "4a", 0.2478, 0.5441, 0.9492]], "relaxed_in": "PBE+D3", "starting_structure": "a measured one from the Crystallography Open Database"}, "notes_on_the_results": {"notes": ["Elastic constants in GPa (atoms relaxed under strains of about 1%, x along a and y in the plane of a and b): C₁₁ = 154, C₁₂ = 41.3, C₁₃ = 45.8, C₂₂ = 152, C₂₃ = 55.8, C₃₃ = 157, C₄₄ = 52.2, C₅₅ = 51.4, C₆₆ = 43.9.", "A polycrystal, by Hill's mean: bulk modulus 83.1 GPa, shear modulus 50.6 GPa, Young's modulus 126 GPa, Poisson's ratio 0.25."]}, "run_times": {"this_calculation": ["Our DFT code, PBE+D3 relaxation in a fixed cell for the elastic constants, 7 runs (64 atoms, 24 k-points): from 34 s (4 steps) to 4.1 min (7 steps) on 16 vCPUs, summing to 14 min."]}}